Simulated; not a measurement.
{"formula": "Al2VBr8", "space_group": "C2/c", "property": "electric field gradients and quadrupole couplings", "method": {"name": "r²SCAN+U+rVV10 (U = 1 eV on V)", "program": "dft", "known_error": "In our tests on 74 crystals, none a known magnet or with a U, 83 quadrupole couplings lay typically 10% from the measured ones, but small ones can be far off, and in four salts with nearly degenerate d orbitals Fe's Mössbauer splittings were mostly 1.6 to 3 times too large."}, "notes": ["The gradients are for atoms at rest. Vzz is the tensor's principal value of largest size. A coupling is the size of eQVzz/h, for the isotope's tabulated quadrupole moment Q (Stone, IAEA, INDC(NDS)-0833, 2021). A site's number counts its element's sites in the structure's order.", "The gradients are those of the magnetic state, whose order, uneven filling of the orbitals or slight distortion can give a site a gradient or an asymmetry that the structure's symmetry forbids. Where it makes a site's atoms differ, the largest is given. An NQR line leaves out the hyperfine field of that order, which would split it.", "The remaining notes are on the crystal's structure and ground state.", "In our tests on five chlorides and bromides, the gap in r²SCAN with a U was up to 1.5 eV too narrow.", "r²SCAN+U+rVV10 can choose the wrong magnetic order, or give one to a crystal that really has none."], "caution": "Some of these results are doubtful; see the notes after them.", "values": {"sites": {"Al": {"Vzz_1e21_V_per_m2": -1.43, "asymmetry": 0.38, "isotope": "27Al", "quadrupole_coupling_size_MHz": 5.06, "highest_NQR_line_MHz": 1.48}, "V": {"Vzz_1e21_V_per_m2": -0.56, "asymmetry": 0.08, "isotope": "51V", "quadrupole_coupling_size_MHz": 0.707, "highest_NQR_line_MHz": 0.151}, "Br1": {"Vzz_1e21_V_per_m2": -23.5, "asymmetry": 0.88, "Vzz_axis": "at 88° to its shortest bond (to Al)", "isotope": "79Br", "quadrupole_coupling_size_MHz": 176, "highest_NQR_line_MHz": 98.4}, "Br2": {"Vzz_1e21_V_per_m2": 27.7, "asymmetry": 0.56, "Vzz_axis": "towards a neighbouring Al", "isotope": "79Br", "quadrupole_coupling_size_MHz": 207, "highest_NQR_line_MHz": 109}, "Br3": {"Vzz_1e21_V_per_m2": -23.5, "asymmetry": 0.88, "Vzz_axis": "at 89° to its shortest bond (to Al)", "isotope": "79Br", "quadrupole_coupling_size_MHz": 176, "highest_NQR_line_MHz": 98.4}, "Br4": {"Vzz_1e21_V_per_m2": 30.9, "asymmetry": 0.05, "Vzz_axis": "towards a neighbouring Al", "isotope": "79Br", "quadrupole_coupling_size_MHz": 231, "highest_NQR_line_MHz": 115}}}, "structure": {"cell": {"a": 18.051, "b": 7.9, "c": 12.342, "beta": 131.64}, "sites": [["Al", "8f", 0.0877, 0.2532, 0.0326], ["V", "4e", 0, 1.007, 0.25], ["Br", "8f", 0.0734, 0.231, 0.6923], ["Br", "8f", 0.0884, 0.2543, 0.2228], ["Br", "8f", 0.1596, 0.0083, 0.0298], ["Br", "8f", 0.166, 0.4899, 0.0521]], "relaxed_in": "r²SCAN+U+rVV10 (U = 1 eV on V)", "starting_structure": "a guess, made by putting other elements into another crystal's structure, and relaxing or resizing it with learned potentials"}, "ground_state": {"method": "r²SCAN+U+rVV10", "program": "dft", "energy_above_hull_meV_per_atom": 0, "magnetic_order": "antiferromagnetic"}, "notes_on_the_results": {"notes": ["By Löwdin's projections, Br2's p orbital along the axis of Vzz holds 1.62 electrons, and the two across it 1.88 each on average; Br3's p orbital along the axis of Vzz holds 1.91 electrons, and the two across it 1.72 each on average; Br4's p orbital along the axis of Vzz holds 1.62 electrons, and the two across it 1.90 each on average. These counts move charge from anions to cations, so they compare only between sites with like neighbours, and to about 0.03 electron. In our tests such counts followed large changes of a gradient, but not always those of about 10%.", "Where the asymmetry is near 1, Vzz's sign and axis say little."]}, "run_times": {"this_property": ["r²SCAN+U+rVV10 single point with electric field gradients (22 atoms, 60 k-points, spin-polarised): 2.2 min on 16 vCPUs (Intel Xeon).", "r²SCAN+U+rVV10 single point (22 atoms, 60 k-points, spin-polarised): 3.1 min on 16 vCPUs (Intel Xeon).", "Together these used 85 vCPU-minutes."]}}